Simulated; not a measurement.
{"formula": "GdRu2SiC", "space_group": "Cmcm", "property": "electric field gradients and quadrupole couplings", "method": {"name": "r²SCAN", "program": "dft", "known_error": "In our tests on 74 crystals, none a known magnet or with a U, 83 quadrupole couplings lay typically 10% from the measured ones, but small ones can be far off, and in four salts with nearly degenerate d orbitals Fe's Mössbauer splittings were mostly 1.6 to 3 times too large."}, "notes": ["The gradients are for atoms at rest. Vzz is the tensor's principal value of largest size. A coupling is the size of eQVzz/h, for the isotope's tabulated quadrupole moment Q (Stone, IAEA, INDC(NDS)-0833, 2021).", "Spin–orbit coupling is left out, which can move the gradients at and beside Gd. In our tests it moved some heavy elements' by next to nothing, and Bi's in Bi₂Se₃ by over half.", "The gradient at Gd is less sure than the known error says: in our tests on three metals, Gd's was 0.4 to 1.6 times the measured one.", "The gradients are those of the magnetic state, whose order, uneven filling of the orbitals or slight distortion can give a site a gradient or an asymmetry that the structure's symmetry forbids. Where it makes a site's atoms differ, the largest is given. An NQR line leaves out the hyperfine field of that order, which would split it.", "The remaining notes are on the crystal's structure and ground state.", "r²SCAN can choose the wrong magnetic order in a metal."], "caution": "Some of these results are doubtful; see the notes after them.", "structure": {"cell": {"a": 3.835, "b": 11.052, "c": 7.133}, "sites": [["Gd", "4c", 0, 0.4509, 0.25], ["Ru", "8f", 0, 0.1642, 0.0574], ["Si", "4c", 0, 0.7297, 0.25], ["C", "4a", 0, 0, 0]], "relaxed_in": "r²SCAN", "starting_structure": "a measured one from the Crystallography Open Database"}, "values": {"sites": {"Gd": {"Vzz_1e21_V_per_m2": -2.85, "asymmetry": 0.22, "Vzz_axis": "along a", "isotope": "155Gd", "quadrupole_coupling_size_MHz": 87.4, "highest_NQR_line_MHz": 44.1}, "Ru": {"Vzz_1e21_V_per_m2": -8.12, "asymmetry": 0.48, "isotope": "101Ru", "quadrupole_coupling_size_MHz": 90.3, "highest_NQR_line_MHz": 26.0}, "Si": {"Vzz_1e21_V_per_m2": 1.69, "asymmetry": 0.26}, "C": {"Vzz_1e21_V_per_m2": -2.84, "asymmetry": 0.27}}}, "ground_state": {"method": "r²SCAN", "program": "dft", "energy_above_hull_meV_per_atom": 0, "magnetic_order": "antiferromagnetic"}, "notes_on_the_results": {"notes": ["At Ru, Si and C, a coarser mesh of k-points may change the gradient by up to a quarter, or by 0.04 × 10²¹ V/m² where it is small."]}, "run_times": {"this_property": ["r²SCAN single point with electric field gradients, 2 runs (20 atoms, spin-polarised): 2.1 min (336 k-points) and 3.7 min (630 k-points) on 16 vCPUs (AMD EPYC)."]}}